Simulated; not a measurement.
{"step": "Al(CH3)F2* → AlF2* + CH3*", "face": "IrAl(110)", "about": "Part of a network of reactions for the thermal atomic layer deposition of IrAl on itself. The slab was cut from the crystal at rev-vdW-DF2's lattice (a = 3.006 Å), and is 6.5 Å thick, with its lowest 50% of atoms held and Al and Ir outermost. In rev-vdW-DF2 it had the lowest surface energy, by only 1 to 3%, of 8 endings of 5 low-index faces that aren't polar, each in its smallest cell, at chemical potentials midway between those of the film's equilibria with its two neighbouring solids. In rev-vdW-DF2's tests of this slab with Cl, CO and an adatom, a finer k-mesh than the energies' moved an energy of adsorption by up to 0.04 eV (2.2%), a wider cell (where the site was the same) by 0.02 eV (1.0%), and more held layers by 0.08 eV (4.1%), where the percentages are of those energies' mean size.", "method": "Plane-wave PAW DFT in our DFT code. rev-vdW-DF2 made the structures and vibrations, from starts that learned potentials proposed, and r²SCAN+rVV10, optB88-vdW and RPBE are single points on those structures. optB88-vdW is close kin to rev-vdW-DF2, so their agreement shows little, and RPBE has no dispersion, so it binds large fragments too weakly. A star marks what is adsorbed. Each fragment is alone in its cell on a clean face, where a film that grows is crowded and rough. Energies are electronic, with no zero-point energy unless they say so. The slab is Al32Ir32, with its lowest 32 atoms held, in a cell of 1.02 nm² by 25 Å, with a dipole correction. Its k-mesh is 2×2 shifted for structures and 3×3 for energies, which are extrapolated from a Gaussian smearing of 0.2 eV. Each energy had a search for lower electronic states. rev-vdW-DF2's also tested for a magnet, and the other methods have spin only where it found one. Wavenumbers are with the slab held still, so by the reduced mass the stretch of a bond to one of its atoms is too low, by up to about half where that atom is much the lighter. Reactants and products are each at their lowest found, and apart, from runs that aren't among those timed here. Free molecules and solids were relaxed in rev-vdW-DF2 too, in cells and meshes of their own, and each method has one cutoff for them and the slab. Atoms count as bonded within 1.22 times the sum of their covalent radii plus 0.1 Å, and hollows of different stacking aren't told apart.", "search": "The learned potential PET-MAD began 18 scans and 40 guesses with the bonds half made, and refined the lowest. Another learned potential climbed from 32 copies of the lowest tops. DFT tried 4 of the lowest paths, and a lower one may exist. Moves between sites and conformers are taken to be faster than the step. One calculator jumped between all these structures, which is the likely cause of any warning on its trajectory's energy.", "known_errors": ["Against 15 barriers of small molecules on Ru, Rh, Ir and NiAl, derived from measurements (three are those of functionals that match molecular beams, one of them RPBE), the mean absolute error was 0.41 eV (46% of the mean size) in rev-vdW-DF2, 0.50 (55%) in r²SCAN+rVV10, 0.35 (39%) in optB88-vdW and 0.16 (18%) in RPBE. On average rev-vdW-DF2 put the 7 from the gas 0.56 eV (77%) too low, the 5 splittings on the surface 0.29 eV (31%) too low and the 3 recombinations 0.28 eV (22%) too high. In rev-vdW-DF2, 29 differences between them of over 0.2 eV (0.87 on average) were 58% off, and 86% had the right sign. So rev-vdW-DF2 missed our pass mark (0.2 eV and 25%, with differences under 50% off and 85% right in sign). RPBE met it. Trends between faces are barely tested. No measured case had a halogen, a precursor or a large ligand, or was on Mo or a silicide.", "In all 26 whole reactions that were checked against tabulated enthalpies (of metal halides, carbonyls and RuO₄), all four methods put the way from the gaseous precursor to the film too far uphill, by a mean 1.6 to 1.9 eV a molecule (47% to 57% of the mean size). Their spread doesn't show this error, and how it's shared among the steps is unknown.", "A random 162 steps were searched again on PET-MAD alone, about three times as hard and from another seed. In rev-vdW-DF2 its top was over 0.1 eV lower (about 14% of a typical barrier) in 24, and that much higher in 11. Only 10 of the lower ones were converged saddles that lead to the products, and those were at most 0.5 eV lower.", "As a test of the program alone, VASP made r²SCAN+rVV10 single points on the same structures for 1099 steps of smaller fragments without spin. Its barriers differed from our DFT code's by a mean 0.004 eV (0.6% of their mean size), and by at most 0.03."], "outcome": "On the lowest proposed path DFT couldn't converge this step's saddle, so the barrier is only an estimate, which may be too high or too low. The top is no stationary point: DFT relaxed it with its reacting coordinates held where PET-MAD's path was highest, and with springs on any other bond within the adsorbate that was about to part. ", "reaction_energy_eV": {"rev-vdW-DF2": -0.1, "r²SCAN+rVV10": -0.12, "optB88-vdW": 0.03, "RPBE": -0.04, "range": "0.15 eV, of values near zero (0.15 eV without RPBE)", "signs": "too near zero to tell"}, "in_rev-vdW-DF2": {"apart": {"Al(CH3)F2*": "Al to 2 Al and 1 Ir; F to 1 Al (×2)", "AlF2*": "Al to 2 Al and 2 Ir; F to 1 Al", "CH3*": "C to 1 Ir"}, "at_the_top": {"bonds_to_the_slab_Å": {"Al1–Ir(s)": [2.39, 2.75], "Al1–Al(s)": [2.73, 3.05], "C2–Ir(s)": [2.22], "F6–Al(s)": [1.95]}, "own_bonds_Å": {"C2–H3": 1.1, "C2–H4": 1.1, "C2–H5": 1.11, "Al1–F6": 1.8, "Al1–F7": 1.66}, "bader_charge_e": 0.26, "bader_charges_e": {"Al1": 2.26, "C2": -0.24, "H3": 0.03, "H4": 0.02, "H5": -0.0, "F6": -0.94, "F7": -0.87}, "work_function_eV": {"clean": 5.22, "with_it": 5.49}, "d_band_centre_of_the_bonded_atoms_when_clean_eV": -1.69, "largest_move_of_a_slab_atom_Å": 0.28, "wavenumbers_cm-1": "68 81 97 127 142 186 195 230 255 327 401 537 733 755 828 1207 1390 1407 2785 2957 3019"}}, "notes": ["No barrier was sought between the gas and its adsorbed state."], "run_times": ["a search for a fragment's poses with the learned potential PET-MAD (71 atoms): 271 s on 16 vCPUs (AMD EPYC).", "a search for a step's saddles with the learned potential PET-MAD (71 atoms): 1,094 s on 16 vCPUs (Intel Xeon).", "rev-vdW-DF2 search for a saddle and its ends in our DFT code, with the learned potential PET-MAD choosing the steps, 2 runs (71 atoms): 181 to 1,934 s each on 16 vCPUs (AMD EPYC, Intel Xeon).", "rev-vdW-DF2 relaxation of a slab in our DFT code (64 atoms): 18 s on 16 vCPUs (AMD EPYC).", "rev-vdW-DF2 single point on a slab in our DFT code, with a search for lower electronic states, 3 runs (64 to 71 atoms): 13 to 191 s each on 16 vCPUs (AMD EPYC).", "r²SCAN+rVV10 single point on a slab in our DFT code, with a search for lower electronic states, 2 runs (64 to 71 atoms): 79 to 94 s each on 16 vCPUs (AMD EPYC).", "optB88-vdW single point on a slab in our DFT code, with a search for lower electronic states, 2 runs (64 to 71 atoms): 30 to 37 s each on 16 vCPUs (AMD EPYC).", "RPBE single point on a slab in our DFT code, with a search for lower electronic states, 2 runs (64 to 71 atoms): 19 to 31 s each on 16 vCPUs (AMD EPYC).", "searches for saddles and their ends with a learned potential, and not DFT (71 atoms): 22 s on one shared H100.", "rev-vdW-DF2 force constants of an adsorbate by finite differences in our DFT code, 2 runs (71 atoms): 156 to 254 s each on 16 vCPUs (AMD EPYC)."]}